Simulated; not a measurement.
{"formula": "Mg2Ir5SnB2", "space_group": "P4/mbm", "property": "electric field gradients and quadrupole couplings", "method": {"name": "r²SCAN", "program": "dft", "known_error": "In our tests on 74 crystals, 83 quadrupole couplings of various elements lay typically 10% from the measured ones, and within 25% four times in five, though small ones can be far off."}, "notes": ["Spin–orbit coupling is left out, which can move the gradients at and beside Ir and Sn. In our tests it moved some heavy elements' by next to nothing, and Bi's in Bi₂Se₃ by over half."], "caution": "Some of these results are doubtful; see the notes after them.", "values": {"sites": null}, "structure": {"cell": {"a": 9.607, "c": 2.972}, "sites": [["Mg", "4g", 0.1764, 0.6764, 0], ["Ir", "2c", 0, 0.5, 0.5], ["Ir", "8j", 0.0723, 0.2224, 0.5], ["Sn", "2a", 0, 0, 0], ["B", "4g", 0.3779, 0.8779, 0]], "relaxed_in": "r²SCAN", "starting_structure": "a calculated one from the Alexandria database"}, "ground_state": {"method": "r²SCAN", "program": "dft", "energy_above_hull_meV_per_atom": 0, "magnetic_order": "none"}, "notes_on_the_results": {"notes": ["The gradients are for atoms at rest. Vzz is the tensor's principal value of largest size, in 10²¹ V/m², and η its asymmetry. C_Q is the size of eQVzz/h, for ¹⁹¹Ir, which has spin 3/2 and Q = +816 mb (Stone, IAEA, INDC(NDS)-0833, 2021). A site's number counts its element's sites in the structure's order. None is given as a value, since a gradient at Ir didn't settle.", "At Ir1, Vzz = −14.5 at right angles to c and η = 0.08, so ¹⁹¹Ir has C_Q = 286 MHz and its NQR line at 143 MHz. A coarser mesh of k-points changes it by 6%.", "The gradient at Ir2 didn't settle, since its Vzz of about +7.01 changes by 2.20 on a coarser mesh of k-points.", "By Löwdin's projections, Ir1's d orbitals hold 8.04 electrons, and dxy + dx²−y² − (dxz + dyz)/2 − dz² is +0.31, with z along the axis of Vzz. These counts move charge from anions to cations, so they compare only between sites with like neighbours, and to about 0.03 electron. A positive imbalance makes Vzz more positive, but uneven p orbitals, which aren't counted, often outweigh it.", "Vzz at other sites: Mg +0.49, Sn +13.6, B +0.33.", "At another element's site that isn't called unsure, a coarser mesh of k-points may change the gradient by up to a quarter, or by 0.04 × 10²¹ V/m² where it is small."]}, "run_times": {"this_property": ["r²SCAN single point with electric field gradients, 2 runs (20 atoms, 800 eV cutoff): 64 s (324 k-points) and 98 s (700 k-points) on 16 vCPUs (Intel Xeon).", "r²SCAN single point (20 atoms, 324 k-points): 37 s on 16 vCPUs (Intel Xeon).", "Together these used 53 vCPU-minutes."]}}